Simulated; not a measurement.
{"formula": "Er2Ru2O7", "space_group": "Fd-3m", "property": "refractive index and optical absorption", "method": {"name": "r²SCAN by independent particles, moved to HSE06's gap, without excitons, local fields, phonons or spin–orbit coupling", "program": "our DFT code", "known_error": "We have no test on magnets or with 4f electrons held in the core, and in our tests on 54 other crystals with direct gaps over 1.2 eV, it missed the refractive index measured below the gap by 3% on average."}, "notes": ["The onsets share the error of HSE06's gap. In our one test on a magnet of a 4d or 5d metal HSE06's gap was about 2 eV wider than the measured one, and in 44 magnetic insulators of 3d metals it missed by 0.7 eV on average.", "The remaining notes are on the crystal's structure and ground state.", "Er is calculated as trivalent, with its 4f electrons held in the core, so their moment and levels are left out. Its PAW file is pslibrary's, regenerated with an added f projector that was set by agreement with VASP.", "r²SCAN can choose the wrong magnetic order, or give one to a crystal that really has none."], "caution": "Some of these results are doubtful; see the notes after them.", "structure": {"origin_choice": 2, "cell": {"a": 10.08}, "sites": [["Er", "16c", 0, 0, 0], ["Ru", "16d", 0.5, 0.5, 0.5], ["O", "8a", 0.125, 0.125, 0.125], ["O", "48f", 0.4118, 0.125, 0.125]], "relaxed_in": "r²SCAN", "starting_structure": "a measured one from the Crystallography Open Database"}, "values": {"refractive_index_at_long_wavelengths": 2.56, "electronic_permittivity": 6.57, "refractive_index_at_589_nm": 2.86, "abbe_number": null, "onset_of_direct_absorption_at_1_per_μm_eV": 1.86, "onset_above_band_gap_eV": 0.29, "onset_of_direct_absorption_at_10_per_μm_eV": 2.04, "direct_absorption_at_589_nm_per_μm": 9.7, "efficiency_of_an_ideal_solar_cell_0.5_μm_thick_by_direct_absorption_percent": 21.3}, "ground_state": {"method": "r²SCAN", "program": "our DFT code", "energy_above_hull_meV_per_atom": 0, "magnetic_order_without_4f_moments": "antiferromagnetic", "kind_of_order_is_decided_in_this_method": false}, "notes_on_the_results": {"notes": ["Every transition is moved up by 1.44 eV, which makes the least direct gap 1.77 eV, as in HSE06. The band gap in HSE06 is 1.56 eV, and without phonons nothing is absorbed between the two.", "The transition across r²SCAN's least direct gap is forbidden or nearly so: its Kane energy 2|p|²/m is under 0.01 eV. The first transition at that point whose mean Kane energy is 1 eV or more lies 2.93 eV higher.", "Some polarisation reaches 1 per μm at 1.84 eV, and at 2.11 eV all of them do, a spread of 0.27 eV.", "Up to 9 eV, the mean ε₂, smoothed, has 5 peaks, of which the lowest in energy and the most prominent are 2.6 at 2.2 eV, 4.4 at 3.5 eV, 6.2 at 4.8 eV and 5.4 at 7.1 eV.", "Light of 589 nm lies above the direct gap, so the index there is the real part of a complex one, which we haven't tested and which can change fast with the wavelength. The mean index doesn't rise from 656 nm to 486, where it is 2.98 and 2.72, so it has no Abbe number.", "Sunlight (AM1.5G) offers 26.8 mA/cm² above the band gap of 1.56 eV, of which a film 500 nm thick on a mirror, with no reflection at its front, absorbs 18.4 by direct transitions. With only the radiative loss of a perfect absorber with that gap, a film's efficiency would be 21.3%. That is as uncertain as the absorption near the edge.", "The shift exceeds the gap that it corrects, so the strength of the absorption near the edge is uncertain. Where that absorption is strong, the index is uncertain too, even at long wavelengths. In a magnet one shift for all transitions is crude, and those within an ion's own shell, which colour many such crystals, are missing. Its magnetic order, with its orbitals, has less symmetry than the given structure, and so adds to any difference between polarisations. Domains, or warmth, would average that part out. The 4f electrons of Er are held in the core, so every transition from or to them is missing, and the real crystal can absorb light below these onsets.", "The order of its spins splits polarisations that the given structure makes alike, so the spread of the onsets is unsure, and the birefringence may owe something to that order.", "HSE06 can hold up moments and open a false gap in a compound of a 4d or 5d metal that is really a metal, as many ruthenates and molybdates are.", "The remaining notes are on the crystal's structure and ground state.", "The magnetic order is undecided, since the states that were compared may fill their orbitals differently.", "In its magnetic order, a distortion shifts atoms by up to 0.02 Å, which is averaged out in the structure that is given.", "Without a U, the gap in r²SCAN of a compound with moments on an open d shell can be several times too narrow.", "The ground state leaves out spin–orbit coupling, which is strong on Ru, and can change or remove the moments, and with them the order and any gap."]}, "run_times": {"this_property": ["Our DFT code, HSE06 single point with band energies (44 atoms, 18 k-points, bands at 4 k-points, spin-polarised): 10 min on 32 vCPUs (AMD EPYC).", "Our DFT code, r²SCAN single point with independent-particle optics, 2 runs (44 atoms, 72 k-points, spin-polarised): 3.0 min (1 k-point for the optics, 130 empty bands) and 67 min (197 empty bands) on 16 vCPUs (AMD EPYC).", "Together these used 24 vCPU-hours."]}}